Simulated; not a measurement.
{"formula": "SrZnPH", "space_group": "P4/nmm", "property": "Bader charges", "method": {"name": "r²SCAN, with Bader's analysis of the density", "program": "our DFT code", "known_error": "In our tests on over 100 crystals, our DFT code's and VASP's mean charges of an element differed by 0.01 e in the median, and by about 0.3 e at most, in perchlorates, where our DFT code's match a calculation with all the electrons."}, "notes": ["A Bader charge is not an oxidation state: in a salt it's usually smaller, and in an alloy it also counts how the atoms share the space.", "Our own script averages the atoms' charges, and gives any maximum of the density on a bond between two like atoms of a non-metal or metalloid to those atoms.", "The remaining notes are on the crystal's structure and ground state.", "The gap in r²SCAN is typically 20 to 30% too narrow, by our tests."], "caution": "The crystal's structure or ground state is in some doubt; see the notes after the results.", "values": {"mean_charges_e": {"Sr": 1.49, "Zn": 0.59, "P": -1.33, "H": -0.74}, "mean_basin_volumes_Å3": {"Sr": 18.6, "Zn": 13.3, "P": 27.7, "H": 11.9}}, "structure": {"origin_choice": 2, "cell": {"a": 4.009, "c": 8.894}, "sites": [["Sr", "2c", 0.25, 0.25, 0.3408], ["Zn", "2a", 0.75, 0.25, 0], ["P", "2c", 0.25, 0.25, 0.8367], ["H", "2b", 0.75, 0.25, 0.5]], "relaxed_in": "r²SCAN", "starting_structure": "a calculated one, made by putting other elements into a structure from the Materials Project or the Crystallography Open Database and relaxing it with the learned potential PET-OMat"}, "ground_state": {"method": "r²SCAN", "program": "our DFT code", "energy_above_hull_meV_per_atom": 48, "magnetic_order": "none"}, "notes_on_the_results": {"notes": ["The remaining notes are on the crystal's structure and ground state.", "The crystal lies 48 meV per atom above another structure of this formula, one from Alexandria in space group P6_3mc."]}, "run_times": {"this_property": ["Our DFT code, r²SCAN single point with Bader charges (8 atoms, 294 k-points): 14 s on 4 vCPUs (Intel Xeon)."]}}